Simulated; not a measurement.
{"formula": "Cu2Zn0.5Fe0.5GeS4", "space_group": "I-42m", "property": "random alloy", "of": {"alloy": "Cu2Zn1-xFexGeS4", "x": 0.5}, "method": {"name": "r²SCAN on a special quasirandom cell of 128 atoms, at 0 K and without the entropy of mixing; the gap is HSE06's without spin–orbit coupling, from that cell's highest filled level to its lowest empty one", "program": "The DFT code, and icet 4.0 for the arrangement", "known_error": "We have no test on such alloys, and in our tests on seven alloys with a gap and no moments, whose interaction parameters were between 0 and 0.25 eV, those lay 0.03 eV from measured or fitted values on average, usually above."}, "notes": ["In our tests two codes' mixing energies differed by up to 1.3 meV per atom, which here would be 0.04 eV in the interaction parameter.", "Without a U, r²SCAN's gap in a compound with moments on an open d shell can be several times too narrow, or missing.", "r²SCAN can choose the wrong magnetic order for an end member, or give one to a crystal that really has none.", "The distances are means over each shared site's 4 nearest atoms."], "values": {"band_gap_eV": null, "mixing_energy_meV_per_atom": -0.3, "interaction_parameter_eV_per_shared_site": -0.009, "formation_energy_eV_per_atom": -0.517, "net_spin_moment_μB_per_atom": 0.0, "mean_sizes_of_spin_moments_in_atomic_spheres_μB": {"Fe": 3.21}, "density_g_per_cm3": 4.37, "volume_Å3_per_atom": 18.45, "volume_above_vegards_law_percent": -0.1, "mean_nearest_neighbour_distances_Å": {"Zn–S": 2.35, "Fe–S": 2.32}}, "structure": {"cell": {"a": 5.293, "c": 10.536}, "sites": [["Cu", "4d", 0, 0.5, 0.25], [{"Zn": 0.5, "Fe": 0.5}, "2a", 0, 0, 0], ["Ge", "2b", 0, 0, 0.5], ["S", "8i", 0.244, 0.244, 0.3736]], "relaxed_in": "r²SCAN", "starting_structure": "one between the relaxed Cu2ZnGeS4 and Cu2FeGeS4, both begun in the structure of Cu2ZnGeS4, which is a calculated one from the Materials Project"}, "ground_state": {"method": "r²SCAN", "program": "dft", "energy_above_hull_meV_per_atom": 2}, "notes_on_the_results": {"notes": ["Its gap in HSE06 has no value. The magnetic cell is over our size limit for HSE06, of about 1370 valence electrons.", "The cell's spins were started in the antiferromagnetic order that was found for Cu2FeGeS4. No other start was tried, so a lower state may exist, and a real alloy's spins may be disordered. The mixing energy is taken from each end member's own lowest state, which for Cu2ZnGeS4 has no moments.", "The structure is the supercell's average, in Cu2ZnGeS4's symmetry, and the atoms lie up to 0.03 Å from its sites. A learned potential took the relaxation's first steps, and DFT finished it.", "The formation energy is relative to fcc Cu, ferromagnetic bcc Fe, hcp Zn, diamond Ge and orthorhombic S₈.", "Another structure of this formula, one from the Materials Project in space group Amm2, is level with the crystal, and has nearly the same volume."]}, "run_times": {"this_property": ["r²SCAN single point, 3 runs (8 atoms): from 7 s (245 k-points) to 20 s (75 k-points, spin-polarised) on 4 vCPUs (Intel Xeon), summing to 35 s.", "r²SCAN relaxation (8 atoms, 147 k-points, 4 steps): 9 s on 4 vCPUs (Intel Xeon 6975P-C).", "r²SCAN single point with band energies, 2 runs (8 atoms, 147 k-points): 4 s (bands at 3 k-points) and 18 s (bands at 90 k-points) on 4 vCPUs (Intel Xeon 6975P-C).", "The learned potential PET-OMat, first guess at the structure, which DFT may not use (8 atoms): 9 s on 4 vCPUs (AMD EPYC).", "r²SCAN single point, 8 runs: from 8 s (8 atoms, 75 k-points, light settings) to 45 s (16 atoms, 64 k-points, spin-polarised, light settings) on 4 vCPUs (Intel Xeon), summing to 3.3 min.", "r²SCAN single point, 4 runs (spin-polarised): from 6 s (16 atoms, 64 k-points, light settings) to 17 min (128 atoms, 3×3×3 k-mesh) on 16 vCPUs, summing to 17 min.", "r²SCAN relaxation (8 atoms, 147 k-points, spin-polarised, 6 steps): 50 s on 4 vCPUs (Intel Xeon).", "r²SCAN relaxation (128 atoms, 8 k-points, spin-polarised, 4 steps): 11 min on 16 vCPUs (Intel Xeon).", "r²SCAN single point with band energies, 6 runs (spin-polarised): from 13 s (16 atoms, 128 k-points, bands at 22 k-points) to 55 min (128 atoms, 3×3×3 k-mesh, bands at 40 k-points) on 16 vCPUs, summing to 2.0 h.", "The learned potential PET-OMat, relaxations of the shaken end members, with the choice of their supercell (128 atoms): 45 s on 4 vCPUs (Intel Xeon).", "icet and the learned potential PET-OMat, search for a special quasirandom structure, and its relaxation to start DFT from (128 atoms): 38 s on 4 vCPUs (Intel Xeon).", "Together these used 40 vCPU-hours.", "Its runs, timed or not, include those on its pure end members."]}}